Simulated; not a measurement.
{"formula": "In2Sn3Cl8", "space_group": "C2/m", "property": "electric field gradients and quadrupole couplings", "method": {"name": "r²SCAN+rVV10", "program": "dft", "known_error": "In our tests on 74 crystals, 83 quadrupole couplings of various elements lay typically 10% from the measured ones, and within 25% four times in five, though small ones can be far off."}, "notes": ["The gradients are for atoms at rest. Vzz is the tensor's principal value of largest size. A coupling is the size of eQVzz/h, for the isotope's tabulated quadrupole moment Q (Stone, IAEA, INDC(NDS)-0833, 2021). A site's number counts its element's sites in the structure's order.", "Spin–orbit coupling is left out, which can move the gradients at and beside In and Sn. In our tests it moved some heavy elements' by next to nothing, and Bi's in Bi₂Se₃ by over half.", "The remaining notes are on the crystal's structure and ground state.", "The gap of a halide in r²SCAN+rVV10 is typically 25 to 35% too narrow, by our tests."], "caution": "The crystal's structure or ground state is in some doubt; see the notes after the results.", "structure": {"cell": {"a": 15.146, "b": 7.486, "c": 7.628, "beta": 110.54}, "sites": [["In", "4i", 0.2694, 0, 0.813], ["Sn", "2a", 0, 0, 0], ["Sn", "4h", 0, 0.2343, 0.5], ["Cl", "4i", 0.1349, 0, 0.3623], ["Cl", "4i", 0.3958, 0, 0.5491], ["Cl", "8j", 0.1101, 0.2538, 0.8826]], "relaxed_in": "r²SCAN+rVV10", "starting_structure": "a calculated one from the Alexandria database"}, "values": {"sites": {"In": {"Vzz_1e21_V_per_m2": -2.92, "asymmetry": 0.1, "isotope": "115In", "quadrupole_coupling_size_MHz": 54.4, "highest_NQR_line_MHz": 9.06}, "Sn1": {"Vzz_1e21_V_per_m2": -5.69, "asymmetry": 0.63}, "Sn2": {"Vzz_1e21_V_per_m2": -7.31, "asymmetry": 0.35}, "Cl1": {"Vzz_1e21_V_per_m2": 4.17, "asymmetry": 0.15, "Vzz_axis": "towards a neighbouring Sn", "isotope": "35Cl", "quadrupole_coupling_size_MHz": 8.24, "highest_NQR_line_MHz": 4.13}, "Cl2": {"Vzz_1e21_V_per_m2": -10.2, "asymmetry": 0.26, "Vzz_axis": "at 87° to its shortest bond (to Sn)", "isotope": "35Cl", "quadrupole_coupling_size_MHz": 20.2, "highest_NQR_line_MHz": 10.2}, "Cl3": {"Vzz_1e21_V_per_m2": -5.43, "asymmetry": 0.69, "Vzz_axis": "at 83° to its shortest bond (to Sn)", "isotope": "35Cl", "quadrupole_coupling_size_MHz": 10.7, "highest_NQR_line_MHz": 5.78}}}, "ground_state": {"method": "r²SCAN+rVV10", "program": "dft", "energy_above_hull_meV_per_atom": 108, "magnetic_order": "none"}, "notes_on_the_results": {"notes": ["By Löwdin's projections, Cl1's p orbital along the axis of Vzz holds 1.75 electrons, and the two across it 1.86 each on average; Cl2's p orbital along the axis of Vzz holds 1.93 electrons, and the two across it 1.72 each on average; Cl3's p orbital along the axis of Vzz holds 1.88 electrons, and the two across it 1.77 each on average. These counts move charge from anions to cations, so they compare only between sites with like neighbours, and to about 0.03 electron. In our tests such counts followed large changes of a gradient, but not always those of about 10%.", "The remaining notes are on the crystal's structure and ground state.", "The crystal's relaxation moved far from the starting structure."]}, "run_times": {"this_property": ["r²SCAN+rVV10 single point with electric field gradients (13 atoms, 96 k-points): 10 s on 16 vCPUs (Intel Xeon).", "r²SCAN+rVV10 single point (13 atoms, 96 k-points): 13 s on 16 vCPUs (Intel Xeon).", "Together these used 6.1 vCPU-minutes."]}}